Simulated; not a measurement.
{"formula": "In2Te3", "space_group": "P-3m1", "property": "band gap", "method": {"name": "HSE06, without phonons or spin–orbit coupling, but for the values that name the coupling", "program": "dft", "known_error": "In our tests HSE06 closed several narrow gaps, of up to 0.3 eV, and an optical one of 0.75 eV. A zero can also be false where the real crystal has a lower symmetry."}, "notes": ["The calculation keeps the crystal's symmetry, so it could miss a gap that needs orbitals or charges to order, or atoms to pair."], "caution": "The crystal's structure or ground state is in some doubt; see the notes after the results.", "structure": {"cell": {"a": 4.254, "c": 10.039}, "sites": [["In", "2d", "1/3", "2/3", 0.1958], ["Te", "1a", 0, 0, 0], ["Te", "2d", "1/3", "2/3", 0.6558]], "relaxed_in": "r²SCAN+rVV10", "starting_structure": "a calculated one from the Alexandria database"}, "values": {"band_gap_eV": 0.0, "band_gap_with_spin_orbit_eV": 0.0}, "measured": ["Measured on In2Te3 (F-43m): band gap 1.0 eV (298 K).", "Measured on In2Te3 (α, F-43m): band gap 1.1 eV (298 K).", "Measured on In2Te3 (sphalerite, F-43m): band gap 1.04 eV."], "ground_state": {"method": "r²SCAN+rVV10", "program": "dft", "energy_above_hull_meV_per_atom": 63, "band_gap_eV": 0.0, "band_gap_with_spin_orbit_eV": 0.0, "magnetic_order": "none"}, "notes_on_the_results": {"notes": ["When HSE06 is made self-consistent with spin–orbit coupling, there is still no gap.", "The remaining notes are on the crystal's structure and ground state.", "The crystal lies 63 meV per atom above another structure of this formula, one from our own calculations in space group Cc."]}, "run_times": {"this_property": ["HSE06 single point with band energies (5 atoms, 144 k-points, bands at 6 k-points): 31 s on 16 vCPUs (Intel Xeon).", "r²SCAN+SOC single point with band energies (5 atoms, 243 k-points, with a search for the band edges over many further k-points): 12 s on 16 vCPUs (Intel Xeon).", "HSE06+SOC single point with band energies (5 atoms, 144 k-points, bands at 2 k-points): 5.0 min on 16 vCPUs (Intel Xeon).", "r²SCAN single point, 2 runs (5 atoms): 4 s (81 k-points) and 11 s (576 k-points) on 4 vCPUs (Intel Xeon).", "r²SCAN single point with band energies (5 atoms, 324 k-points, bands at 192 k-points): 14 s on 4 vCPUs (Intel Xeon).", "Together these used 94 vCPU-minutes."]}}